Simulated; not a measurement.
{"formula": "TlV2O4(IO3)3", "space_group": "Ima2", "property": "effective masses", "method": {"name": "r²SCAN without spin–orbit coupling or phonons, as the bare bands' conductivity masses, averaged over each edge's carriers at 300 K", "program": "The DFT code and BoltzTraP2 26.3.1"}, "notes": ["A carrier's mass is the harmonic mean over directions.", "The distance to the next band is the least at one k-point, among the states within 0.1 eV of the edge.", "A density-of-states mass gives the effective density of states at 300 K, and can lie under the conductivity mass where a band isn't parabolic.", "Coordinates of k are in the reciprocal axes of the conventional cell.", "The remaining notes are on the crystal's structure and ground state.", "The gap in r²SCAN is typically 20 to 30% too narrow, by our tests."], "caution": "Some of these results are doubtful; see the notes after them.", "structure": {"cell": {"a": 13.827, "b": 10.338, "c": 8.085}, "sites": [["Tl", "4b", 0.25, 0.1049, 0.0097], ["V", "8c", 0.1291, 0.0168, 0.4728], ["I", "4b", 0.25, 0.7239, 0.2197], ["I", "8c", 0.0105, 0.2464, 0.2427], ["O", "4a", 0, 0, 0.5155], ["O", "4b", 0.25, 0.5173, 0.8913], ["O", "4b", 0.25, 0.6577, 0.4249], ["O", "8c", 0.0335, 0.1608, 0.9254], ["O", "8c", 0.0974, 0.6548, 0.8027], ["O", "8c", 0.1021, 0.1149, 0.2722], ["O", "8c", 0.1528, 0.1358, 0.5945], ["O", "8c", 0.1496, 0.6219, 0.1385]], "relaxed_in": "r²SCAN", "starting_structure": "a measured one from the Crystallography Open Database"}, "values": {"electron_mass_mₑ": 4.7, "electron_masses_by_direction_mₑ": {"along a": 2.9, "along b": 5.7, "along c": 9.2}, "electron_density_of_states_mass_mₑ": 4.0, "effective_density_of_conduction_states_at_300_K_per_cm3": 2e+20, "conduction_bottom_at": "zone-boundary point k = (1, 0, 0)", "distance_to_the_next_conduction_band_eV": 0.02, "hole_mass_mₑ": 2.0, "hole_masses_by_direction_mₑ": {"along c": 0.75, "along a": 9.2, "along b": 13}, "hole_density_of_states_mass_mₑ": 4.1, "effective_density_of_valence_states_at_300_K_per_cm3": 2.1e+20, "valence_top_at": "zone-boundary point k = (1, 0, 0)", "distance_to_the_next_valence_band_eV": 0.0}, "ground_state": {"method": "r²SCAN", "program": "dft", "energy_above_hull_meV_per_atom": 6, "magnetic_order": "none"}, "notes_on_the_results": {"on_the_method": {"known_error": "We have no test on bands as narrow as its electrons', whose masses depend strongly on the functional, and whose real carriers often hop as small polarons, while in our tests the holes' masses of nine semiconductors were 13% off HSE06's."}}, "run_times": {"this_property": ["r²SCAN single point with band energies, 5 runs (38 atoms, 3×3×3 k-mesh): from 24 s (bands at 24 k-points) to 4.2 min (bands at 320 k-points) on 16 vCPUs (AMD EPYC), summing to 12 min.", "r²SCAN single point with band energies (38 atoms, 3×3×3 k-mesh, bands at 1 k-point): 41 s on 4 vCPUs (AMD EPYC).", "BoltzTraP2, band interpolation and Boltzmann transport (38 atoms, 7 bands, 387 irreducible k-points): 5 s on 4 vCPUs (AMD EPYC).", "Together these used 3.3 vCPU-hours."]}}